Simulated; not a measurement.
{"material": "amorphous Hf₄₀Zr₃₅Al₂₅ oxide", "nominal_atomic_percent": {"Al": 8.7, "Hf": 13.91, "O": 65.22, "Zr": 12.17}, "how_its_cells_were_made": "The learned potential PET-MAD-S 1.6 cooled 6 melts of about 100 atoms (starting temperature 3900 to 4500 K) at 86 to 99 K/ps, with its pressure corrected to DFT's, to 45% of their starting temperature, and then to 300 K in a few ps. VASP, in r²SCAN+rVV10 without spin, then relaxed each glass's atoms and volume at 0 K. Springs kept the hot anions from pairing. So fast a quench leaves more disorder than a real glass has, and the composition may really crystallise or unmix.", "cell": "Number 2 of 6. One cell's values scatter about the glass's.", "atoms_in_the_cell": {"Al": 10, "Hf": 14, "O": 67, "Zr": 12}, "structure": {"method": "A learned potential's quench, last relaxed in r²SCAN+rVV10 by our DFT code.", "cubic_cell_side_angstrom": 10.745, "positions_angstrom": {"Al": [[10.0, 4.57, 2.23], [4.75, 3.12, 9.18], [1.43, 6.7, 8.78], [5.33, 1.25, 5.38], [3.13, 3.05, 0.52], [2.47, 7.11, 6.17], [1.76, 9.78, 8.1], [4.75, 6.16, 3.93], [7.47, 6.08, 2.66], [10.43, 5.27, 9.99]], "Hf": [[2.08, 4.22, 3.68], [8.09, 10.39, 4.4], [5.27, 5.86, 0.5], [7.49, 5.91, 8.94], [3.14, 10.41, 0.03], [7.67, 3.27, 0.05], [3.23, 1.16, 3.07], [0.83, 9.86, 2.27], [1.89, 0.73, 5.77], [0.04, 1.89, 0.44], [0.02, 4.89, 6.21], [7.34, 0.47, 9.11], [7.16, 3.38, 7.05], [9.89, 1.3, 7.28]], "O": [[8.7, 8.65, 5.22], [5.56, 4.44, 8.19], [2.25, 2.31, 4.47], [2.77, 8.87, 6.37], [4.02, 10.39, 1.99], [0.51, 10.47, 6.9], [8.21, 4.02, 8.86], [9.35, 3.37, 6.35], [5.1, 9.58, 10.62], [9.24, 6.6, 9.92], [7.11, 5.18, 0.1], [7.94, 9.56, 10.47], [9.73, 4.12, 0.4], [7.0, 9.74, 2.69], [8.08, 7.74, 8.0], [4.23, 4.26, 10.58], [10.51, 2.06, 9.08], [3.11, 5.91, 3.13], [1.5, 0.2, 9.6], [1.54, 3.12, 10.55], [6.34, 2.27, 9.48], [4.7, 4.39, 4.65], [9.12, 10.4, 8.37], [0.26, 5.35, 8.25], [3.98, 7.27, 1.0], [6.69, 7.26, 1.52], [5.13, 1.73, 3.69], [0.98, 5.11, 2.12], [0.63, 8.3, 8.57], [2.84, 0.57, 7.53], [1.68, 10.61, 3.88], [10.71, 4.21, 4.21], [7.86, 1.53, 7.47], [5.29, 2.53, 6.57], [6.33, 10.51, 5.34], [0.85, 6.88, 5.54], [6.68, 6.53, 4.26], [3.28, 3.41, 8.12], [1.0, 7.91, 2.98], [9.29, 6.14, 5.51], [9.63, 9.52, 3.01], [7.27, 2.95, 4.93], [8.21, 1.21, 3.02], [9.29, 6.39, 2.68], [10.34, 2.64, 2.31], [9.5, 0.91, 5.21], [3.13, 9.08, 9.07], [8.16, 4.24, 2.76], [3.85, 0.25, 5.12], [1.2, 6.22, 10.47], [3.23, 3.1, 2.25], [8.55, 1.43, 0.12], [3.73, 1.74, 10.17], [5.76, 6.92, 9.51], [4.05, 6.64, 5.54], [1.93, 8.92, 0.87], [5.9, 10.33, 8.22], [6.26, 2.79, 1.35], [0.95, 2.3, 6.78], [7.29, 5.45, 6.91], [5.73, 8.16, 6.73], [5.63, 5.27, 2.45], [2.11, 4.68, 5.75], [10.37, 10.61, 0.81], [2.82, 6.42, 7.78], [1.85, 0.9, 1.42], [4.67, 8.12, 3.58]], "Zr": [[2.04, 6.86, 1.59], [5.03, 8.64, 8.73], [4.56, 9.02, 5.36], [7.49, 7.17, 6.01], [4.04, 4.59, 6.61], [5.44, 8.83, 1.78], [9.19, 2.68, 4.2], [8.46, 10.56, 1.45], [1.87, 2.05, 8.65], [6.12, 3.39, 3.21], [10.13, 7.51, 4.18], [9.38, 8.6, 9.2]]}}, "density": {"method": "The volume that VASP's r²SCAN+rVV10 gave after the learned potential's quench.", "known_error": "It was 4% from the measured density (root mean square) in 45 oxide glasses and dense films.", "g_per_cm3": 6.61}, "thermal_conductivity": {"method": "Calculated by the harmonic theory of Allen and Feldman, in r²SCAN+rVV10 without spin, by our plane-wave PAW DFT code. That relaxed the cell's atoms again at its volume, to 0.003 eV/Å, and found its force constants by perturbation theory, at 500 eV and Γ. They were interpolated to 4×4×4 wavevectors, with the long-ranged forces of the Born charges. A mode's diffusivity sums its couplings to the others by the heat flux, and we gave that sum's delta function a Gaussian's standard deviation of 1.2 meV, which is four spacings of the lower half of the modes. The modes have Bose–Einstein statistics, and the structure is frozen at every temperature. Anharmonicity, the long free paths of sound waves, any electrons' heat and a film's interfaces are left out.", "known_error": "It usually reads low, and it failed its check on films. For about 55 bulk oxide glasses at room temperature, it gave a median 0.8 of the measured value, and 0.65 to 1.1 for eight in ten. About a quarter of those were measured as diffusivities, which we multiplied by our own heat capacities. For 19 oxide and nitride films the median was 0.8 too, but that range was 0.5 to 1.6, and it predicted the changes between one laboratory's films no better than assuming none. In–Zn and In–Ga–Zn oxides read 0.45 to 0.75, and no oxide of Hf or Zr could be checked. Other temperatures are nearly unchecked, and the cold values can be much lower still, as Si₃N₄'s was at 100 K.", "at_300_k_w_per_m_k": 0.903, "along_x_y_and_z_at_300_k_w_per_m_k": [0.924, 0.815, 0.97], "by_temperature_w_per_m_k": {"100 K": 0.402, "150 K": 0.583, "200 K": 0.724, "250 K": 0.827, "300 K": 0.903, "400 K": 0.999, "500 K": 1.05, "600 K": 1.09}}, "dielectric_response": {"method": "Perturbation theory in r²SCAN+rVV10 by our DFT code, on a shifted 2×2×2 mesh, with the ions' part from the harmonic modes at Γ. One soft mode can dominate that part in a cell.", "known_error": "These weren't themselves checked against measurements. In 356 oxide cells both constants were a median 2% above those of a method in VASP, whose static constant erred by about 25% against measured oxides. That one was 1.6 to 1.8 times too high for five of nine films with much La or Zr, and only 0.4 to 0.6 of the four highest measured constants, those of Nb₂O₅, SrTa₂O₆, LaLuO₃ and a bismuth borate.", "electronic_dielectric_constant": 4.1, "static_dielectric_constant": 16.5, "mean_born_charges_e": {"Al": 3.05, "Hf": 4.87, "O": -2.37, "Zr": 5.01}}, "run_times": ["r²SCAN+rVV10 relaxation, perturbation theory with a field and Allen–Feldman sums in our DFT code (103 atoms): 632 s on 16 vCPUs (AMD EPYC)."]}